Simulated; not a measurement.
{"formula": "KNpO3", "space_group": "Pnma", "property": "relaxed structure and formation energy", "method": {"name": "r²SCAN", "program": "dft", "known_error": "On compounds of Pa to Cm in our tests, with or without rVV10, it missed over 50 measured formation enthalpies by 0.07 to 0.08 eV per atom and 147 volumes by 2.2% on average."}, "notes": ["The values with spin–orbit coupling rest on a further run, with no atom moved and the spins started along c. All the others leave it out. With Pa to Cm we haven't tested the coupling's effect on the formation energy against measurement, and it can differ much between functionals and between programs.", "The hull is built from a list of measured and predicted phases of these elements, in the same method. Most of those were relaxed by a learned potential and then loosely by DFT, which in a few left the potential's cell as it was.", "In our tests the cohesive energies of Th to Cm missed by up to 1 eV per atom.", "A label such as O1 counts that element's sites, in the structure's order.", "The formation energy is relative to bcc K, α-Np and O₂ molecules.", "A partly filled 5f shell has several states in r²SCAN, and a calculation can end in one that is up to 0.1 eV per atom above the lowest, with another gap and another ranking of the magnetic orders.", "The moments on neptunium are the spins alone, without the orbital moment, which opposes the spin and is usually as large or larger. The real moments on neptunium, and their order, may be quite different, or they may vanish.", "Neptunium has no stable isotope, so this crystal is radioactive.", "With spin–orbit coupling a gap in r²SCAN is usually too narrow, so it needn't be nearer the real one than the gap without.", "r²SCAN can choose the wrong magnetic order, or give one to a crystal that really has none."], "values": {"formation_energy_eV_per_atom": -2.994, "energy_above_hull_meV_per_atom": 18, "cohesive_energy_eV_per_atom": 5.74, "band_gap_eV": 0.94, "gap_is_direct": false, "least_direct_gap_eV": 1.0, "density_g_per_cm3": 6.79, "volume_Å3_per_atom": 15.86, "magnetic_order": "ferromagnetic", "kind_of_order_is_decided_in_this_method": true, "net_moment_μB_per_formula_unit": 2.0, "formation_energy_with_spin_orbit_eV_per_atom": -3.026, "band_gap_with_spin_orbit_eV": 0.76, "dimensions_of_bonding": 3, "is_polar": false, "nearest_neighbours_Å": {"Np–O": 2.02, "K–O": 2.91}, "neighbours": {"K": "12 O at 2.91 to 3.17 Å [KO₁₂ cuboctahedron]", "Np": "6 O (2 at 2.02, 2 at 2.15 and 2 at 2.29 Å) [NpO₆ octahedron, uneven bonds]", "O1": "2 Np at 2.15 Å (173° apart) and 4 K at 2.91 to 3.17 Å", "O2": "2 Np at 2.02 and 2.29 Å (174° apart) and 4 K at 2.94 to 3.14 Å"}, "shortest_distances_of_other_pairs_Å": {"K–Np": 3.71}, "lowest_mixture_of_other_formulas": [{"formula": "K2NpO4", "space_group": "I4/mmm", "share_of_atoms": 0.7, "formation_energy_eV_per_atom": -2.722, "structure_is_from": "the Materials Project"}, {"formula": "NpO2", "space_group": "Fm-3m", "share_of_atoms": 0.3, "formation_energy_eV_per_atom": -3.689, "structure_is_from": "the Materials Project"}], "energy_above_that_mixture_meV_per_atom": 18}, "structure": {"cell": {"a": 6.075, "b": 8.58, "c": 6.084}, "sites": [["K", "4c", 0.0008, 0.25, 0.4991], ["Np", "4a", 0, 0, 0], ["O", "4c", 0.499, 0.25, 0.5218], ["O", "8d", 0.2376, 0.5123, 0.7693]], "relaxed_in": "r²SCAN", "before_relaxation": {"source": "a calculated one from the Open Quantum Materials Database", "space_group": "Pnma", "cell": {"a": 6.101, "b": 8.627, "c": 6.072}, "sites": [["K", "4c", 0.0061, 0.25, 0.4991], ["Np", "4a", 0, 0, 0], ["O", "4c", 0.4985, 0.25, 0.527], ["O", "8d", 0.2246, 0.514, 0.7431]]}}, "notes_on_the_results": {"notes": ["DFT reaches this structure both by itself and after a learned potential has taken the relaxation's first steps. No distortion of lower symmetry was looked for, except any that an order of spins or orbitals brings, so the crystal may be unstable against one.", "Through its 6 O, Np shares corners with 6 Np (Np–O–Np 173 to 174°). That count leaves out K.", "Another structure of this formula, one from the Materials Project in space group Pm-3m, lies 66 meV per atom above the crystal.", "The band gap is indirect, from a point near k = (0, 0.43, 0.3) to Γ. Both edges of the gap belong to the majority spin. The least direct gap within one spin lies at Γ. r²SCAN puts the filled 5f levels of neptunium too high and the empty ones too low, so the real gap may be much wider than r²SCAN's, as it was by 1.5 to 2 eV in our tests of three dioxides. Here k is in the reciprocal axes of the conventional cell."]}, "run_times": {"relaxation_and_ground_state": ["The learned potential PET-OMat, first guess at the structure, which DFT may not use (20 atoms): 12 s on 4 vCPUs (AMD EPYC).", "r²SCAN single point, 8 runs (20 atoms): from 23 s (36 k-points, light settings) to 3.0 min (36 k-points, spin-polarised, light settings) on 4 vCPUs (Intel Xeon), summing to 13 min.", "r²SCAN single point, 34 runs (spin-polarised): from 34 s to 3.6 min (both of those: 40 atoms, 16 k-points, light settings) on 16 vCPUs (Intel Xeon), summing to 57 min.", "r²SCAN relaxation, 8 runs (spin-polarised): from 72 s (20 atoms, 72 k-points, 5 steps) to 8.9 min (20 atoms, 72 k-points, 22 steps) on 16 vCPUs (Intel Xeon), summing to 33 min.", "r²SCAN single point with band energies, 3 runs (20 atoms, spin-polarised): from 46 s (36 k-points, bands at 17 k-points) to 74 s (144 k-points, bands at 14 k-points) on 16 vCPUs (Intel Xeon), summing to 3.2 min.", "r²SCAN+SOC single point with band energies, 2 runs (20 atoms, 36 k-points): 4.8 min (bands at 17 k-points) and 11 min (with a search for the band edges over many further k-points) on 16 vCPUs (Intel Xeon).", "Together these used 30 vCPU-hours."]}}